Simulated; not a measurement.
{"formula": "Ag3PdBr6Cl2", "space_group": "C2/m", "property": "Bader charges", "method": {"name": "r²SCAN+rVV10, with Bader's analysis of the density", "program": "our DFT code", "known_error": "In our tests on over 100 crystals, our DFT code's and VASP's mean charges of an element differed by 0.01 e in the median, and by about 0.3 e at most, in perchlorates, where our DFT code's match a calculation with all the electrons."}, "notes": ["Sites are numbered by element in the order of the structure's list, and are given only where an element's atoms differ by 0.05 e or more.", "A Bader charge is not an oxidation state: in a salt it's usually smaller, and in an alloy it also counts how the atoms share the space.", "Our own script averages the atoms' charges, and gives any maximum of the density on a bond between two like atoms of a non-metal or metalloid to those atoms.", "Electrons between the atoms, as in an electride, count as an atom's unless the density has a maximum there."], "caution": "The crystal's structure or ground state is in some doubt; see the notes after the results.", "values": {"mean_charges_e": {"Ag": 0.65, "Pd": 0.69, "Br": -0.26, "Cl": -0.53}, "charges_of_unlike_sites_e": {"Ag1": 0.69, "Ag2": 0.62}, "mean_basin_volumes_Å3": {"Ag": 18.5, "Pd": 14.4, "Br": 29.8, "Cl": 28.2}}, "structure": {"cell": {"a": 13.44, "b": 7.573, "c": 6.035, "beta": 96.36}, "sites": [["Ag", "2a", 0, 0, 0], ["Ag", "4f", 0.25, 0.25, 0.5], ["Pd", "2d", 0, 0.5, 0.5], ["Br", "4i", 0.3642, 0, 0.7459], ["Br", "8j", 0.087, 0.2604, 0.7354], ["Cl", "4i", 0.1668, 0, 0.2045]], "relaxed_in": "r²SCAN+rVV10", "starting_structure": "a calculated one from the Alexandria database"}, "ground_state": {"method": "r²SCAN+rVV10", "program": "our DFT code", "energy_above_hull_meV_per_atom": 26, "magnetic_order": "none"}, "notes_on_the_results": {"notes": ["The remaining notes are on the crystal's structure and ground state.", "By the formula's charges, there are holes on its Ag or its anions, which r²SCAN+rVV10 may spread too far. So the real crystal may have moments or a gap, as most other salts with such holes do in our calculations."]}, "run_times": {"this_property": ["Our DFT code, r²SCAN+rVV10 single point with Bader charges (12 atoms, 320 k-points): 26 s on 16 vCPUs (Intel Xeon)."]}}